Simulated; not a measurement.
{"series": "O K edges: perfect cells of amorphous In–Ga–Zn oxides in which Zn is 1/3 of the cations", "what_changes": "how much of the rest is Ga, in place of In, and the rate of cooling where the members' names differ in it", "about": "These values are gathered from the members' own records, and the series may have further members that aren't given here. A pair of members is compared in the methods that have both. The methods disagree on it if two put it in opposite orders, each by more than any stated margin, and it's otherwise too close to tell if one is within that margin. Signs are counted likewise. A percentage is null where the mean size is within the margin. Agreement between methods doesn't show that they're right.", "quantities": [{"quantity": "the mean over a film of the edge of an O drawn at random, in eV", "methods_and_checks": ["Plane-wave PAW DFT in VASP 6.6.1, with the potentials In_d, Ga_d_GW, Zn, O and H, at 450 eV, in a periodic amorphous cell of about 72 metal atoms, made self-consistent at the one k-point (¼, ¼, ¼). Each run begins with a rough one in PBEsol, which in a charged cell gives a BRMIX warning, as it starts from neutral atoms. Every run is a single point at a structure that r²SCAN relaxed in our DFT code, in a cell that a learned potential had quenched. The O K edge is the absorption of X-rays by one O's 1s electron, in the dipole approximation, as the mean of three polarisations. The cell is made self-consistent, without spin, with a whole 1s electron or half of one taken from that O and from the cell, in the meta-GGA r²SCAN or LAK. With that density held, the empty levels are found at four special k-points. A line's energy is its level, plus the cost in total energy of the whole hole in the same functional, plus one constant for each method, which puts crystalline ZnO's highest peak at 537.6 eV, the median of seven published spectra, which span 1.1 eV. Lines are Gaussians, 1 eV wide at half height, and there are no vibrations or excitations of a second electron. Everything is for 528 to 548 eV. The edge is where the cross-section first reaches 0.25 Mb, the mean energy is weighted by it, and a peak is a maximum that stands out by 3% of the highest. An initial-state shift is the depth of r²SCAN's 1s level with no hole, less the mean in the perfect cell. The O were drawn at random. In, Ga and Zn count as bonded to O within 2.65, 2.35 and 2.5 Å, and to H within 2.45, 2.2 and 2.25, and H to O within 1.3. At three sites in r²SCAN with a whole hole, a 3×3×3 mesh in place of the four k-points changed the cross-section by 1% on average, and moved the edge and peaks by at most 0.1 eV, though a faint peak can come or go. No larger cell was tried, and no second code has repeated a spectrum. Six measured peaks of crystalline β-Ga₂O₃, In₂O₃ and Mg(OH)₂ were compared with our nearest ones. On the scale that we had fixed beforehand, from the highest peaks of ZnO and MgO, r²SCAN's with a whole hole were 1.0 eV off on average, or 30% of the peaks' spacing, which misses our bar of 15%. That matched different peaks of MgO, so after seeing the spectra we set the scale here on ZnO alone. On it the miss is 0.5 eV (15%) with a whole hole in either functional, which is no fresh test. Half a hole does as well on the oxides, but gives no separate first peak in the hydroxide. The heights weren't checked, and we found no measured spectrum of a film like these or of a defect. The methods share their atoms, so they can agree on a difference that is only the sample's scatter."], "members": [{"member": "In:Ga:Zn = 2:0:1, cooled at 30 K/ps", "note": "Over 64 values, with a standard error of about 0.04.", "r²SCAN, whole hole": 531.56, "r²SCAN, half a hole": 531.4, "LAK, whole hole": 531.51}, {"member": "In:Ga:Zn = 5:1:3, cooled at 10 K/ps", "note": "Over 48 values, with a standard error of about 0.07.", "r²SCAN, whole hole": 531.77, "r²SCAN, half a hole": 531.65, "LAK, whole hole": 531.72}, {"member": "In:Ga:Zn = 3:1:2, cooled at 10 K/ps", "note": "Over 56 values, with a standard error of about 0.06.", "r²SCAN, whole hole": 531.81, "r²SCAN, half a hole": 531.69, "LAK, whole hole": 531.76}, {"member": "In:Ga:Zn = 4:2:3, cooled at 10 K/ps", "note": "Over 48 values, with a standard error of about 0.07.", "r²SCAN, whole hole": 531.9, "r²SCAN, half a hole": 531.82, "LAK, whole hole": 531.85}, {"member": "In:Ga:Zn = 1:1:1, cooled at 10 K/ps", "note": "Over 64 values, with a standard error of about 0.06.", "r²SCAN, whole hole": 532.16, "r²SCAN, half a hole": 532.08, "LAK, whole hole": 532.11}, {"member": "In:Ga:Zn = 1:3:2, cooled at 10 K/ps", "note": "Over 64 values, with a standard error of about 0.06.", "r²SCAN, whole hole": 532.41, "r²SCAN, half a hole": 532.43, "LAK, whole hole": 532.34}, {"member": "In:Ga:Zn = 0:2:1, cooled at 10 K/ps", "note": "Over 64 values, with a standard error of about 0.05.", "r²SCAN, whole hole": 532.7, "r²SCAN, half a hole": 532.76, "LAK, whole hole": 532.62}], "agreement": {"margin": 0.1, "all methods": {"on_each_member's_sign": {"agree": 7, "disagree": 0}, "on_each_pair's_order": {"agree": 19, "disagree": 0, "too_close_to_tell": 2}}, "r²SCAN, half a hole against r²SCAN, whole hole": {"on_each_member's_sign": {"agree": 7, "disagree": 0}, "on_each_pair's_order": {"agree": 19, "disagree": 0, "too_close_to_tell": 2}, "mean_difference": -0.0686, "mean_absolute_difference_as_percent_of_the_mean_size": 0.0, "mean_absolute_difference_in_changes_between_members_as_percent_of_their_mean_size": 19.4}, "LAK, whole hole against r²SCAN, whole hole": {"on_each_member's_sign": {"agree": 7, "disagree": 0}, "on_each_pair's_order": {"agree": 19, "disagree": 0, "too_close_to_tell": 2}, "mean_difference": -0.0571, "mean_absolute_difference_as_percent_of_the_mean_size": 0.0, "mean_absolute_difference_in_changes_between_members_as_percent_of_their_mean_size": 2.6}}}, {"quantity": "the mean over a film of the mean energy of an O drawn at random, in eV", "methods_and_checks": ["Plane-wave PAW DFT in VASP 6.6.1, with the potentials In_d, Ga_d_GW, Zn, O and H, at 450 eV, in a periodic amorphous cell of about 72 metal atoms, made self-consistent at the one k-point (¼, ¼, ¼). Each run begins with a rough one in PBEsol, which in a charged cell gives a BRMIX warning, as it starts from neutral atoms. Every run is a single point at a structure that r²SCAN relaxed in our DFT code, in a cell that a learned potential had quenched. The O K edge is the absorption of X-rays by one O's 1s electron, in the dipole approximation, as the mean of three polarisations. The cell is made self-consistent, without spin, with a whole 1s electron or half of one taken from that O and from the cell, in the meta-GGA r²SCAN or LAK. With that density held, the empty levels are found at four special k-points. A line's energy is its level, plus the cost in total energy of the whole hole in the same functional, plus one constant for each method, which puts crystalline ZnO's highest peak at 537.6 eV, the median of seven published spectra, which span 1.1 eV. Lines are Gaussians, 1 eV wide at half height, and there are no vibrations or excitations of a second electron. Everything is for 528 to 548 eV. The edge is where the cross-section first reaches 0.25 Mb, the mean energy is weighted by it, and a peak is a maximum that stands out by 3% of the highest. An initial-state shift is the depth of r²SCAN's 1s level with no hole, less the mean in the perfect cell. The O were drawn at random. In, Ga and Zn count as bonded to O within 2.65, 2.35 and 2.5 Å, and to H within 2.45, 2.2 and 2.25, and H to O within 1.3. At three sites in r²SCAN with a whole hole, a 3×3×3 mesh in place of the four k-points changed the cross-section by 1% on average, and moved the edge and peaks by at most 0.1 eV, though a faint peak can come or go. No larger cell was tried, and no second code has repeated a spectrum. Six measured peaks of crystalline β-Ga₂O₃, In₂O₃ and Mg(OH)₂ were compared with our nearest ones. On the scale that we had fixed beforehand, from the highest peaks of ZnO and MgO, r²SCAN's with a whole hole were 1.0 eV off on average, or 30% of the peaks' spacing, which misses our bar of 15%. That matched different peaks of MgO, so after seeing the spectra we set the scale here on ZnO alone. On it the miss is 0.5 eV (15%) with a whole hole in either functional, which is no fresh test. Half a hole does as well on the oxides, but gives no separate first peak in the hydroxide. The heights weren't checked, and we found no measured spectrum of a film like these or of a defect. The methods share their atoms, so they can agree on a difference that is only the sample's scatter."], "members": [{"member": "In:Ga:Zn = 2:0:1, cooled at 30 K/ps", "note": "Over 64 values, with a standard error of about 0.03.", "r²SCAN, whole hole": 538.32, "r²SCAN, half a hole": 538.45, "LAK, whole hole": 538.29}, {"member": "In:Ga:Zn = 5:1:3, cooled at 10 K/ps", "note": "Over 48 values, with a standard error of about 0.04.", "r²SCAN, whole hole": 538.43, "r²SCAN, half a hole": 538.63, "LAK, whole hole": 538.4}, {"member": "In:Ga:Zn = 3:1:2, cooled at 10 K/ps", "note": "Over 56 values, with a standard error of about 0.03.", "r²SCAN, whole hole": 538.45, "r²SCAN, half a hole": 538.66, "LAK, whole hole": 538.41}, {"member": "In:Ga:Zn = 4:2:3, cooled at 10 K/ps", "note": "Over 48 values, with a standard error of about 0.04.", "r²SCAN, whole hole": 538.53, "r²SCAN, half a hole": 538.78, "LAK, whole hole": 538.5}, {"member": "In:Ga:Zn = 1:1:1, cooled at 10 K/ps", "note": "Over 64 values, with a standard error of about 0.04.", "r²SCAN, whole hole": 538.56, "r²SCAN, half a hole": 538.86, "LAK, whole hole": 538.53}, {"member": "In:Ga:Zn = 1:3:2, cooled at 10 K/ps", "note": "Over 64 values, with a standard error of about 0.03.", "r²SCAN, whole hole": 538.68, "r²SCAN, half a hole": 539.06, "LAK, whole hole": 538.64}, {"member": "In:Ga:Zn = 0:2:1, cooled at 10 K/ps", "note": "Over 64 values, with a standard error of about 0.03.", "r²SCAN, whole hole": 538.77, "r²SCAN, half a hole": 539.22, "LAK, whole hole": 538.72}], "agreement": {"margin": 0.05, "all methods": {"on_each_member's_sign": {"agree": 7, "disagree": 0}, "on_each_pair's_order": {"agree": 19, "disagree": 0, "too_close_to_tell": 2}}, "r²SCAN, half a hole against r²SCAN, whole hole": {"on_each_member's_sign": {"agree": 7, "disagree": 0}, "on_each_pair's_order": {"agree": 19, "disagree": 0, "too_close_to_tell": 2}, "mean_difference": 0.274, "mean_absolute_difference_as_percent_of_the_mean_size": 0.1, "mean_absolute_difference_in_changes_between_members_as_percent_of_their_mean_size": 71.9}, "LAK, whole hole against r²SCAN, whole hole": {"on_each_member's_sign": {"agree": 7, "disagree": 0}, "on_each_pair's_order": {"agree": 19, "disagree": 0, "too_close_to_tell": 2}, "mean_difference": -0.0357, "mean_absolute_difference_as_percent_of_the_mean_size": 0.0, "mean_absolute_difference_in_changes_between_members_as_percent_of_their_mean_size": 4.6}}}]}